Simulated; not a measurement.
{"formula": "La2Ru2Cu", "space_group": "C2/c", "property": "Bader charges", "method": {"name": "r²SCAN, with Bader's analysis of the density", "program": "our DFT code", "known_error": "In our tests on over 100 crystals, our DFT code's and VASP's mean charges of an element differed by 0.01 e in the median, and by about 0.3 e at most, in perchlorates, where our DFT code's match a calculation with all the electrons."}, "notes": ["A Bader charge is not an oxidation state: in a salt it's usually smaller, and in an alloy it also counts how the atoms share the space.", "Our own script averages the atoms' charges, and gives any maximum of the density on a bond between two like atoms of a non-metal or metalloid to those atoms.", "Electrons between the atoms, as in an electride, count as an atom's unless the density has a maximum there."], "structure": {"cell": {"a": 9.361, "b": 5.508, "c": 8.504, "beta": 104.66}, "sites": [["La", "8f", 0.1417, 0.1687, 0.1421], ["Ru", "8f", 0.1412, 0.3825, 0.5149], ["Cu", "4e", 0, 0.6348, 0.25]], "relaxed_in": "r²SCAN", "starting_structure": "a calculated one from the Alexandria database"}, "values": {"mean_charges_e": {"La": 1.22, "Ru": -1.0, "Cu": -0.43}, "mean_basin_volumes_Å3": {"La": 21.9, "Ru": 22.1, "Cu": 17.9}}, "ground_state": {"method": "r²SCAN", "program": "our DFT code", "energy_above_hull_meV_per_atom": 77, "magnetic_order": "none"}, "run_times": {"this_property": ["Our DFT code, r²SCAN single point with Bader charges (10 atoms, 405 k-points): 23 s on 16 vCPUs (Intel Xeon)."]}}